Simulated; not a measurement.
{"formula": "CuHg2AlS4", "space_group": "I-4", "property": "point defect", "of": {"defect": "N on S's site"}, "method": {"name": "DD-RSH-CAM supercell at one k-point, with the atoms held where r²SCAN left them after a search in PBEsol, and corrected for its size", "program": "VASP 6.6.1, with our DFT code for the band gap and the permittivities, and pydefect 0.10.1 for the correction", "known_error": "Four deep acceptors' levels were 0.4 to 1.2 eV deeper than measured."}, "notes": ["Those differ slightly, which adds to the error of any difference between the runs, and can by itself fail a check.", "Charges from +3 to −1 were calculated, in a supercell of 48 atoms whose images lie 10.5 Å apart. There, at one mean-value k-point, away from Γ, VASP relaxed 16 defect structures with PBEsol, and then, with r²SCAN, the best at each charge that the defect held. A relaxation stops, often at its first step in the second functional, once it is predicted to gain under 4 meV more in the first or 8 meV in the second, and that gain is counted. One that runs out of steps may have up to 50 meV left. The size correction (after Kumagai and Oba) uses a static permittivity of 14.1 to 19.0 by axis, from our DFT code's perturbation theory with r²SCAN. That functional gives this crystal a direct gap of only 0.50 eV, so the permittivity is a rough one, from a coarse k-mesh that avoids the points of high symmetry.", "VASP then ran DD-RSH-CAM on four of the defect's structures and on the perfect cell, with the atoms held. Those are the states that were stable in r²SCAN or might become so, and the hybrid hasn't tested any other charge. The valence-band top is the perfect cell's highest level, moved by r²SCAN's step from its k-point to the true top, and the gap of 1.8 eV is DD-RSH-CAM's by our DFT code. These values leave out spin–orbit coupling, which narrows the ground state's gap by 0.03 eV. DD-RSH-CAM's share of exact exchange falls from 100% at short range to 12% at long range, which is the inverse of the crystal's electronic permittivity, and is half way between at 0.4 Å. In our tests DD-RSH-CAM gives Cu₂O its measured gap, but makes those of CuCl, CuBr and CuI 0.5 to 0.8 eV too wide.", "Only the nearest neighbours are listed, so longer bonds may be left out.", "The remaining notes are on the crystal's structure and ground state.", "r²SCAN puts Cu's and Ag's filled d levels too high, so such a compound's gap is typically 0.6 to 1.1 eV too narrow, and can close."], "caution": "Some of these results are doubtful; see the notes after them.", "structure": {"cell": {"a": 5.648, "c": 10.938}, "sites": [["Cu", "2a", 0, 0, 0], ["Hg", "2b", 0, 0, 0.5], ["Hg", "2c", 0, 0.5, 0.25], ["Al", "2d", 0, 0.5, 0.75], ["S", "8g", 0.2057, 0.2531, 0.8745]], "relaxed_in": "r²SCAN", "starting_structure": "a calculated one from the Alexandria database"}, "values": {"host_band_gap_eV": 1.78, "stable_charges": null, "transition_levels": [{"charges": "+2/0", "above_valence_band_eV": null, "below_conduction_band_eV": null}, {"charges": "0/-1", "above_valence_band_eV": 1.52, "below_conduction_band_eV": 0.26}]}, "ground_state": {"method": "r²SCAN", "program": "our DFT code", "energy_above_hull_meV_per_atom": 16, "magnetic_order": "none"}, "notes_on_the_results": {"notes": ["The study in r²SCAN has these doubts. The closed shell at a charge of +1 came out unstable beside a stable open one, from whose structure it wasn't started. So a lower form or spin of it may have been missed, and its energy and levels aren't settled. The hybrid ran only on its structures, so a level beside a charge of +1 isn't settled here either.", "As the Fermi level rises through the gap, the defect's charge seems to go from +2 to 0, then −1. (+2/0) isn't settled, and came out 0.21 eV above the valence-band top and 1.56 eV below the conduction-band bottom. It takes more than one electron at once (negative U), and there the charge +1 lies 0.79 eV higher. (0/−1) lies 1.52 eV above the valence-band top and 0.26 eV below the conduction-band bottom.", "Counting from the valence-band top, the study from r²SCAN's energies, in HSE06's gap of 1.3 eV, has (+2/−1) at 0.18 eV. That puts (+2/−1) 1.16 eV below HSE06's conduction-band bottom. Not all of that study's levels are settled.", "At a charge of −1, it has 1 Al at 1.83 Å, 1 Cu at 1.97 Å and 2 Hg at 2.22 Å, where S had 1 Al at 2.27 Å, 1 Cu at 2.30 Å and 2 Hg at 2.57 Å. At a charge of 0, with one unpaired electron and 91% of the atoms' spin on one Cu, it has 1 Al at 1.84 Å, 1 Cu at 1.96 Å and 2 Hg at 2.23 Å, where S had 1 Al at 2.27 Å, 1 Cu at 2.30 Å and 2 Hg at 2.57 Å. At a charge of +2, with one unpaired electron and 86% of the atoms' spin on one Cu, it has 1 S at 1.77 Å, 1 Al at 1.88 Å, 1 Cu at 2.01 Å and 1 Hg at 2.33 Å, where S had 1 Al at 2.27 Å, 1 Cu at 2.30 Å and 2 Hg at 2.57 Å (of which 1 Hg is now 4.21 Å away), and lies 1.1 Å off the site, and one S atom has moved 0.9 Å towards the defect's site.", "At a charge of −1, DD-RSH-CAM leaves a force of 0.7 eV/Å, net of any in the perfect cell, on an atom, so that state might gain up to some tenths of an eV by relaxing.", "That near the valence-band top, and at so high a charge, (+2/0) may not lie in the gap at all, given the error of the correction for the cell's size."]}, "run_times": {"this_property": ["Our DFT code, r²SCAN DFPT permittivity and Born charges with their ground state (8 atoms, 245 k-points, further k-points of its own for the field's response): 47 s on 16 vCPUs (AMD EPYC).", "Our DFT code, RPA@r²SCAN dielectric matrix at one q-point with its ground state (8 atoms, 4 k-points, 728 empty bands, 150 eV screening cutoff): 7 s on 16 vCPUs (AMD EPYC).", "Our DFT code, DD-RSH-CAM single point (8 atoms, 5×5×5 k-mesh): 55 s on 16 vCPUs (AMD EPYC).", "Our DFT code, DD-RSH-CAM's screened stand-in single point with band energies (8 atoms, 5×5×5 k-mesh, bands at 1 k-point): 63 s on 16 vCPUs (Intel Xeon).", "Our DFT code, r²SCAN single point (8 atoms, 4×4×4 k-mesh): 11 s on 4 vCPUs (Intel Xeon Platinum 8259CL).", "Our DFT code, HSE06 single point with band energies (8 atoms, 5×5×5 k-mesh, bands at 1 k-point): 36 s on 16 vCPUs (AMD EPYC).", "Our DFT code, r²SCAN single point with band energies (8 atoms, 5×5×5 k-mesh, bands at 4 k-points): 7 s on 4 vCPUs (Intel Xeon).", "Our DFT code, r²SCAN DFPT permittivity and Born charges with their ground state (8 atoms, 4×4×4 k-mesh): 10 min on 4 vCPUs (Intel Xeon Platinum 8259CL).", "Our DFT code, r²SCAN DFPT Γ-point phonons with their ground state (8 atoms, 4×4×4 k-mesh): 30 min on 4 vCPUs (Intel Xeon Platinum 8259CL).", "pydefect, finite-size charge corrections, 20 runs: 2 to 5 s each on 4 vCPUs, summing to 68 s.", "Its runs, timed or not, include those on the perfect crystal, and the semilocal search for the defect's structures."]}}